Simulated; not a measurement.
{"material": "amorphous SiO₂/largely crystalline HfO₂ with an oxide layer of 50% P and 50% Y", "family": "dipole layers between amorphous silica and largely crystalline hafnia", "design": {"dopant": "P", "codopant": "Y", "share": 50}, "added_cations_1e14_per_cm2": {"P": 3.63, "Y": 3.63}, "method": "Learned potentials made this structure. NEP89 quenched the two films, and PET-MAD relaxed them, and then, with every mass set to 25 u, melted the middle of the stack at 5000 K, held it at 3200 K for 4.5 ps, cooled it to 1400 K in 9 ps and then to 100 K, and relaxed it. r²SCAN at 500 eV (PAW, Γ point, dipole correction) then relaxed it for up to 12 steps, towards 0.12 eV/Å. Atoms tagged 0 stayed where the potentials put them, and those tagged 2 moved as one body. A threshold shift is the vacuum step of a blank, which is the same stack with a layer of HfO₂, less this stack's. In trials with P alone, no chain of bonds joined the silica to the hafnia in 3 of 16 cells. The shift of such a cell is that of two separate faces with the oxide between them, and not of a bonded gate stack.", "check_against_measurements": "This method missed its check: for six elements, differences between mean shifts were 0.32 V off, where 0.25 was allowed and predicting no change gives 0.44. That supports a large change's direction, and not its size. The other quantities are unchecked. No measured shift was compared for P. Measured with Y alone, in other stacks: −0.14 V for 0.1 nm of its oxide, and −0.22 V for 0.7 nm (Zheng et al., IEEE Transactions on Electron Devices, 2022).", "limits": "There is no silicon channel, gate metal or fixed charge, and the layer was put at the interface by hand. The potentials have no explicit long-range electrostatics. PET-MAD's energies favour large dipoles more than r²SCAN's do, so it probably exaggerates differences between layers. The slab's free faces can set its gap.", "note": "This is one small glass. Its step scatters by about 0.8 V from glass to glass, so only the mean of many is a prediction. A state's shares are as the DFT code divides it among the atoms, and another division would give other shares.", "caution": "Some of these results are doubtful; see the notes after them.", "zero_of_the_shifts": "The blank only adds HfO₂ to HfO₂, which should shift nothing, yet its vacuum step lies 0.26 ± 0.05 V from that of the stack with no layer, for an unknown cause. So the zero of these shifts is unsure by about that much, and those from the blank were mostly more negative than the measured ones.", "threshold_shift_of_all_cells_V": {"mean": -0.352, "standard_error": 0.103, "cells": 126, "mean_from_the_stack_with_no_layer": -0.091}, "r2SCAN": {"vacuum_step_hafnia_less_silica_eV": -1.018, "slab_gap_eV": 4.294, "highest_filled_state_shares": {"O": 0.95, "Si": 0.0, "Hf": 0.05, "P": 0.0, "Y": 0.0}, "lowest_empty_state_shares": {"O": 0.38, "Si": 0.0, "Hf": 0.61, "P": 0.0, "Y": 0.0}, "threshold_shift_V": -0.985, "largest_force_left_eV_per_angstrom": 0.11, "dopants": {"P": {"effective_coordination_number": 3.9, "oxygen_bond_angstrom": 1.538, "share_of_its_oxygens_on_Si": 0.13, "share_of_its_oxygens_on_Hf": 0.47}, "Y": {"effective_coordination_number": 5.49, "oxygen_bond_angstrom": 2.284, "share_of_its_oxygens_on_Si": 0.32, "share_of_its_oxygens_on_Hf": 0.64}}, "Si_O_Si_bridges": 44, "oxygens_on_one_Si": 8, "O_O_bonds": 0}, "structure_from_the_learned_potentials": {"cell_angstrom": [10.5, 10.5, 30.0], "elements": "O O Si O Si Si Si O O O O Si O O O O O O O Si O Si O Si O Si Si O O Si O Si O O O O O Si O O Si O Si Si O O Si O O O O Si Si O O O Si O Si O O O O O O O O Si O Si Si O Hf O O Hf O Hf O O Hf O Hf O O O O O Hf Hf O O Hf O O O O Hf O O Hf O O O O O O O Hf Hf O O O O Hf O Hf O Hf Hf O O Hf Hf Hf O O Hf O O Hf O Hf O O O O Hf O Hf O O O O P Y O O O O O O O P O Y O O O P O O O O P O Y Y", "tags": "011100011011011010010101011011011011110001000101111110110001100010011101221111111222212112211211212112111122122121222221122211212222211122112121111111111111111111111111", "positions_angstrom": [[1.367, 3.552, 9.036], [0.749, 5.428, 10.602], [6.9, 4.858, 9.566], [4.287, 4.919, 11.906], [2.68, 0.043, 7.24], [1.785, 3.06, 7.539], [7.221, 2.867, 5.924], [6.134, 0.571, 13.572], [9.069, 10.301, 10.779], [1.906, 1.447, 7.472], [7.087, 8.986, 11.744], [4.141, 8.419, 12.12], [5.672, 4.278, 8.627], [0.621, 9.283, 12.11], [5.258, 7.322, 12.726], [3.459, 10.0, 8.586], [3.416, 4.066, 14.124], [0.466, 3.497, 6.614], [2.461, 7.602, 8.566], [3.771, 4.42, 15.688], [6.526, 1.433, 5.523], [1.249, 8.14, 13.086], [8.234, 2.994, 7.276], [7.443, 10.063, 10.611], [9.153, 5.465, 6.546], [5.635, 5.757, 12.212], [7.309, 3.754, 14.108], [6.089, 9.77, 6.757], [6.445, 0.86, 10.931], [5.383, 0.854, 12.161], [8.081, 5.749, 8.865], [10.198, 9.15, 10.737], [10.172, 3.074, 11.087], [5.876, 3.805, 6.137], [2.489, 4.345, 16.811], [9.64, 7.607, 10.786], [6.343, 5.833, 10.763], [1.045, 3.826, 10.597], [10.291, 7.312, 7.86], [7.688, 7.738, 7.335], [4.943, 3.433, 7.448], [10.492, 9.916, 16.588], [8.811, 6.591, 7.667], [9.366, 3.856, 6.394], [3.839, 0.305, 6.093], [3.79, 8.02, 10.632], [5.399, 0.698, 6.489], [2.207, 3.412, 11.683], [9.0, 5.263, 11.914], [8.048, 6.14, 17.647], [4.438, 10.005, 12.09], [10.191, 6.261, 11.5], [8.725, 3.686, 11.532], [5.242, 8.067, 8.547], [7.66, 3.627, 10.313], [2.941, 6.732, 15.37], [3.756, 8.474, 9.118], [8.5, 3.417, 5.005], [6.584, 8.789, 7.924], [4.514, 2.252, 12.323], [0.534, 6.734, 12.804], [1.533, 9.385, 6.944], [3.312, 3.668, 7.237], [7.314, 9.8, 8.973], [6.431, 2.788, 15.069], [0.505, 9.265, 9.337], [5.182, 1.82, 7.68], [3.053, 2.857, 17.48], [8.05, 3.004, 12.843], [3.585, 3.609, 12.536], [1.046, 8.33, 8.123], [2.837, 8.157, 12.992], [8.396, 9.741, 23.461], [4.898, 0.676, 24.988], [8.544, 4.384, 15.014], [3.18, 0.324, 20.832], [2.639, 5.098, 19.303], [3.117, 3.514, 20.708], [8.359, 9.639, 21.198], [5.29, 0.844, 17.246], [10.232, 3.27, 20.862], [10.144, 5.609, 23.18], [1.392, 4.49, 23.465], [3.146, 0.353, 23.176], [3.145, 5.6, 23.17], [6.46, 4.267, 19.195], [10.146, 0.358, 23.168], [7.004, 1.723, 19.489], [1.018, 5.573, 18.276], [6.646, 7.076, 24.562], [1.394, 0.675, 24.989], [6.228, 6.71, 20.016], [4.953, 0.981, 15.212], [1.392, 3.117, 24.939], [10.036, 4.749, 19.393], [10.246, 2.58, 15.493], [4.891, 3.118, 24.943], [8.028, 5.55, 19.637], [3.144, 3.074, 22.983], [4.897, 9.547, 21.344], [6.275, 2.966, 20.865], [8.393, 5.928, 24.995], [4.005, 3.086, 18.75], [1.374, 4.326, 21.419], [0.944, 7.288, 19.549], [1.498, 9.588, 21.3], [10.145, 8.331, 22.982], [6.645, 8.33, 22.978], [6.56, 8.474, 20.822], [10.146, 7.079, 24.567], [4.895, 5.927, 24.984], [1.913, 1.779, 17.442], [10.146, 3.082, 22.981], [8.296, 4.105, 21.234], [3.146, 7.073, 24.558], [3.145, 8.326, 22.974], [10.147, 1.825, 24.563], [6.647, 0.357, 23.171], [6.646, 1.823, 24.566], [4.982, 9.367, 17.685], [9.627, 1.624, 20.12], [8.397, 0.675, 24.989], [1.395, 9.74, 23.46], [3.146, 1.823, 24.567], [10.252, 8.411, 20.814], [4.874, 4.407, 21.328], [8.395, 8.37, 24.935], [1.744, 8.864, 18.451], [4.895, 8.368, 24.932], [8.397, 3.117, 24.937], [4.895, 4.485, 23.464], [6.646, 5.604, 23.173], [8.396, 4.492, 23.467], [1.92, 1.902, 20.606], [4.125, 2.793, 16.196], [3.629, 7.826, 18.417], [1.398, 8.369, 24.933], [4.897, 9.739, 23.46], [4.582, 1.844, 21.017], [8.419, 0.288, 19.392], [1.398, 5.928, 24.99], [6.544, 9.512, 19.096], [6.64, 3.078, 22.986], [8.679, 7.14, 20.636], [7.49, 7.278, 16.792], [6.825, 8.888, 13.932], [7.48, 7.173, 15.299], [8.516, 9.851, 15.021], [6.093, 7.586, 17.356], [8.522, 8.46, 17.159], [8.492, 3.243, 17.23], [1.04, 8.368, 14.702], [1.131, 7.317, 17.021], [2.03, 7.81, 15.812], [3.214, 10.202, 18.946], [4.687, 5.906, 18.577], [3.126, 0.847, 14.641], [6.452, 4.996, 13.403], [10.257, 9.575, 19.205], [8.979, 9.83, 16.454], [4.986, 5.123, 16.462], [5.354, 9.481, 15.602], [2.572, 9.136, 16.453], [8.33, 0.406, 17.328], [9.45, 3.717, 16.142], [10.385, 4.797, 16.694], [1.244, 0.96, 15.604], [6.36, 2.79, 17.49]]}, "structure_after_r2SCAN": {"cell_angstrom": [10.5, 10.5, 30.0], "elements": "O O Si O Si Si Si O O O O Si O O O O O O O Si O Si O Si O Si Si O O Si O Si O O O O O Si O O Si O Si Si O O Si O O O O Si Si O O O Si O Si O O O O O O O O Si O Si Si O Hf O O Hf O Hf O O Hf O Hf O O O O O Hf Hf O O Hf O O O O Hf O O Hf O O O O O O O Hf Hf O O O O Hf O Hf O Hf Hf O O Hf Hf Hf O O Hf O O Hf O Hf O O O O Hf O Hf O O O O P Y O O O O O O O P O Y O O O P O O O O P O Y Y", "tags": "011100011011011010010101011011011011110001000101111110110001100010011101221111111222212112211211212112111122122121222221122211212222211122112121111111111111111111111111", "positions_angstrom": [[1.367, 3.552, 9.036], [0.695, 5.503, 10.585], [6.87, 4.912, 9.564], [4.233, 5.032, 11.715], [2.68, 0.043, 7.24], [1.785, 3.06, 7.539], [7.221, 2.867, 5.924], [6.073, 0.763, 13.49], [9.049, 10.396, 10.715], [1.906, 1.447, 7.472], [7.075, 9.083, 11.717], [4.078, 8.519, 12.104], [5.672, 4.278, 8.627], [0.569, 9.418, 12.049], [5.192, 7.417, 12.681], [3.459, 10.0, 8.586], [3.46, 4.222, 13.954], [0.466, 3.497, 6.614], [2.461, 7.602, 8.566], [3.736, 4.543, 15.524], [6.526, 1.433, 5.523], [1.183, 8.31, 13.057], [8.234, 2.994, 7.276], [7.429, 10.144, 10.577], [9.153, 5.465, 6.546], [5.56, 5.878, 12.106], [7.183, 3.89, 14.048], [6.089, 9.77, 6.757], [6.423, 0.936, 10.841], [5.355, 0.97, 12.062], [8.081, 5.749, 8.865], [10.152, 9.222, 10.701], [10.114, 3.158, 11.069], [5.876, 3.805, 6.137], [2.372, 4.647, 16.474], [9.583, 7.683, 10.781], [6.314, 5.97, 10.682], [0.988, 3.899, 10.568], [10.291, 7.312, 7.86], [7.688, 7.738, 7.335], [4.943, 3.433, 7.448], [10.23, 10.273, 16.648], [8.811, 6.591, 7.667], [9.366, 3.856, 6.394], [3.839, 0.305, 6.093], [3.741, 8.061, 10.633], [5.399, 0.698, 6.489], [2.145, 3.492, 11.646], [8.979, 5.352, 11.936], [7.911, 6.413, 17.601], [4.433, 10.089, 12.038], [10.161, 6.354, 11.506], [8.685, 3.781, 11.558], [5.242, 8.067, 8.547], [7.592, 3.704, 10.367], [2.877, 7.27, 15.444], [3.756, 8.474, 9.118], [8.5, 3.417, 5.005], [6.584, 8.789, 7.924], [4.484, 2.369, 12.148], [0.499, 6.878, 12.799], [1.533, 9.385, 6.944], [3.312, 3.668, 7.237], [7.314, 9.8, 8.973], [6.227, 2.96, 14.966], [0.505, 9.265, 9.337], [5.182, 1.82, 7.68], [2.713, 3.197, 17.28], [8.013, 3.1, 12.866], [3.569, 3.722, 12.388], [1.046, 8.33, 8.123], [2.77, 8.303, 12.971], [7.82, 10.208, 23.368], [4.322, 1.144, 24.895], [8.34, 4.578, 15.0], [2.572, 0.73, 20.758], [2.059, 5.488, 19.084], [2.55, 3.942, 20.586], [7.785, 10.077, 21.132], [4.997, 1.03, 17.102], [9.734, 3.662, 20.795], [9.568, 6.076, 23.087], [0.816, 4.957, 23.372], [2.57, 0.82, 23.084], [2.569, 6.068, 23.077], [6.003, 4.644, 19.064], [9.57, 0.826, 23.076], [6.405, 2.096, 19.399], [0.419, 6.051, 18.255], [6.07, 7.544, 24.469], [0.818, 1.142, 24.896], [5.704, 7.07, 19.908], [4.777, 1.194, 15.079], [0.816, 3.585, 24.846], [9.507, 5.166, 19.38], [9.964, 2.72, 15.429], [4.315, 3.586, 24.85], [7.506, 5.952, 19.632], [2.568, 3.542, 22.89], [4.337, 9.993, 21.226], [5.691, 3.383, 20.765], [7.817, 6.396, 24.902], [3.507, 3.495, 18.641], [0.85, 4.815, 21.324], [0.332, 7.818, 19.416], [0.854, 10.071, 21.277], [9.569, 8.799, 22.889], [6.069, 8.797, 22.886], [5.985, 8.844, 20.731], [9.57, 7.546, 24.474], [4.32, 6.395, 24.891], [1.611, 2.091, 17.165], [9.57, 3.55, 22.888], [7.738, 4.542, 21.172], [2.57, 7.541, 24.465], [2.57, 8.794, 22.881], [9.571, 2.293, 24.47], [6.071, 0.825, 23.078], [6.07, 2.291, 24.474], [4.748, 9.527, 17.439], [8.98, 2.045, 20.134], [7.821, 1.143, 24.896], [0.819, 10.208, 23.368], [2.57, 2.291, 24.474], [9.67, 8.876, 20.772], [4.31, 4.841, 21.19], [7.819, 8.838, 24.842], [0.945, 9.454, 18.272], [4.319, 8.836, 24.839], [7.822, 3.584, 24.844], [4.319, 4.953, 23.371], [6.07, 6.072, 23.08], [7.82, 4.96, 23.374], [1.289, 2.374, 20.518], [3.949, 2.968, 16.133], [3.506, 8.204, 18.249], [0.822, 8.836, 24.84], [4.321, 10.207, 23.368], [3.978, 2.277, 20.918], [7.836, 0.69, 19.333], [0.822, 6.395, 24.898], [6.157, 9.807, 18.992], [6.064, 3.546, 22.893], [8.11, 7.589, 20.597], [7.352, 7.508, 16.7], [6.719, 9.077, 13.866], [7.416, 7.38, 15.21], [8.386, 10.12, 14.961], [5.944, 7.824, 17.196], [8.34, 8.729, 17.094], [8.22, 3.407, 17.186], [0.892, 8.727, 14.617], [0.842, 7.708, 16.913], [1.846, 8.243, 15.817], [2.394, 10.546, 18.962], [4.235, 6.204, 18.373], [2.962, 1.14, 14.435], [6.359, 5.099, 13.282], [9.67, 10.077, 19.153], [8.706, 10.134, 16.426], [4.92, 5.277, 16.314], [5.144, 9.67, 15.382], [2.246, 9.626, 16.426], [7.946, 0.665, 17.236], [9.212, 3.855, 16.121], [10.179, 4.904, 16.694], [1.058, 1.158, 15.359], [6.033, 3.121, 17.383]]}, "notes_on_the_results": {"known_limit": "The melt's height was fixed by an assumed volume for each oxide, mostly near its crystal's, so the added thickness largely repeats that input, and says little about which volumes suit a glass. Also, the blank's own HfO₂ opens about two Si–O–Si bridges a cell, and leaves about four more oxygens on one Si, so a gain in bridges against the blank needn't mean that a layer makes any. "}, "run_times": ["melt and quench of 2 cells with the learned potential PET-MAD, 64 runs (168 atoms): 2,067 to 4,628 s each on 4 vCPUs (AMD EPYC, Intel Xeon).", "r²SCAN relaxation, 128 runs (168 atoms): 126 to 1,154 s each on 16 vCPUs (AMD EPYC, Intel Xeon).", "HSE06 single point, 4 runs (168 atoms): 426 to 1,003 s each on 16 vCPUs (AMD EPYC, Intel Xeon)."]}